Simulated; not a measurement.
{"formula": "AgBiSe2", "space_group": "R-3m", "property": "relaxed structure and formation energy", "method": {"name": "r²SCAN", "program": "dft", "known_error": "On compounds other than oxides and halides in our tests, it missed measured formation enthalpies by 0.06 eV per atom and volumes by 1.6% on average. Its competing phases and elements may have used one too. Put on one zero, their energies agreed within 0.13 meV per atom in nine of ten, but about one magnetic run in fifty ended in another state."}, "notes": ["The values with spin–orbit coupling rest on a further run, with no atom moved. All the others leave it out. In our tests on four compounds of Pb, formation energies lay 0.12 eV per atom below measured enthalpies on average without the coupling, and 0.03 below with it.", "The hull is built from a list of measured and predicted phases of these elements, in the same method. Most of those were relaxed by a learned potential and then loosely by DFT, which in a few left the potential's cell as it was.", "In our tests the cohesive energies of 22 transition metals missed by 0.4 eV per atom on average, and a compound carries its elements' errors in proportion.", "Without spin–orbit coupling, which lowers free atoms of Tl, Pb, Bi and Po, the cohesive energy is too high.", "The formation energy is relative to fcc Ag, rhombohedral Bi and trigonal Se.", "The relaxed crystal is itself among the listed phases, one from the Materials Project.", "r²SCAN puts Cu's and Ag's filled d levels too high, so such a compound's gap is typically 0.6 to 1.1 eV too narrow, and can close.", "With spin–orbit coupling a gap in r²SCAN is usually too narrow, so it needn't be nearer the real one than the gap without."], "caution": "Some of these results are doubtful; see the notes after them.", "values": {"formation_energy_eV_per_atom": -0.322, "energy_above_hull_meV_per_atom": 0, "cohesive_energy_eV_per_atom": 2.87, "band_gap_eV": 0.5, "gap_is_direct": false, "least_direct_gap_eV": 1.19, "density_g_per_cm3": 7.93, "volume_Å3_per_atom": 24.86, "magnetic_order": "none", "formation_energy_with_spin_orbit_eV_per_atom": -0.258, "band_gap_with_spin_orbit_eV": 0.22, "least_direct_gap_with_spin_orbit_eV": 0.82, "dimensions_of_bonding": 3, "is_polar": false, "nearest_neighbours_Å": {"Ag–Se": 2.88, "Bi–Se": 2.96}, "neighbours": {"Ag": "6 Se at 2.88 Å [AgSe₆ octahedron]", "Bi": "6 Se at 2.96 Å [BiSe₆ octahedron]", "Se": "3 Ag at 2.88 Å and 3 Bi at 2.96 Å"}, "lowest_mixture_of_other_formulas": [{"formula": "AgBi3Se5", "space_group": "C2/m", "share_of_atoms": 0.75, "formation_energy_eV_per_atom": -0.382, "structure_is_by_analogy": true}, {"formula": "Ag2Se", "space_group": "P2_12_12_1", "share_of_atoms": 0.25, "formation_energy_eV_per_atom": -0.132, "structure_is_from": "the Materials Project"}], "energy_above_that_mixture_meV_per_atom": -2}, "measured": ["Measured at an unlisted temperature, in space group P-3m1: a = 4.180 Å and c = 19.670 Å (Geller and Wernick, Acta Crystallographica, 1959; COD 9011023). The relaxed volume is 0.2% larger. The relaxed crystal is more symmetric than the measured one: its cell's shape differs by strains of up to 0.6%, and its atoms are displaced by up to 0.14 Å. The measured crystal has three times as many atoms in its primitive cell.", "The measured temperature of disordering is 580 K, at the transition to the cubic phase (quoted by Kim et al., Advanced Science, 2024).", "The measured band gap is 0.6 eV, at an unstated temperature, for the crystal whose published structure has space group P-3m1 (quoted by Feng et al., Physical Review B, 2019).", "A measured gap includes the effects of vibrations and of spin–orbit coupling, which usually narrow it, and an optical one is lower again by the exciton's binding. Where the gap is indirect, a value that isn't said to be direct or indirect may be the lowest direct gap.", "Measured on AgBiSe2 (P-3m1): density 7.95 g/cm³ (300 K, X-ray density).", "Measured on AgBiSe2 (room-temperature phase, hexagonal, P-3m1): density 7.94 g/cm³ (298 K, X-ray).", "Measured on AgBiSe2 (P-3m1): formation enthalpy -94.1 kJ/mol (298 K, EMF).", "Measured on AgBiSe2 (P-3m1): formation enthalpy -94.1 kJ/mol, or -0.244 eV/atom (298 K, EMF).", "Measured: volume 24.77 Å³/atom (diffraction)."], "structure": {"cell": {"a": 4.171, "c": 19.801}, "sites": [["Ag", "3a", 0, 0, 0], ["Bi", "3b", 0, 0, 0.5], ["Se", "6c", 0, 0, 0.2538]], "relaxed_in": "r²SCAN", "before_relaxation": {"source": "a measured one from the Crystallography Open Database", "space_group": "P-3m1", "cell": {"a": 4.18, "c": 19.67}, "sites": [["Ag", "1a", 0, 0, 0], ["Ag", "2d", "1/3", "2/3", 0.328], ["Bi", "1b", 0, 0, 0.5], ["Bi", "2d", "1/3", "2/3", 0.837], ["Se", "2c", 0, 0, 0.253], ["Se", "2d", "1/3", "2/3", 0.074], ["Se", "2d", "1/3", "2/3", 0.594]]}}, "notes_on_the_results": {"notes": ["DFT reaches this structure both by itself and after a learned potential has taken the relaxation's first steps. No distortion of lower symmetry was looked for, except any that an order of spins or orbitals brings, so the crystal may be unstable against one.", "With a gap as narrow as this crystal's, r²SCAN can put the wrong valley lowest, as it does in Ge.", "The crystal's relaxation began in space group P-3m1 with 12 atoms in the primitive cell, and ended within 0.03 Å of the higher symmetry of space group R-3m.", "Through its 6 Se, Ag shares edges with 6 Ag and 6 Bi, and corners with 6 Bi. Through its 6 Se, Bi shares edges with 6 Ag and 6 Bi, and corners with 6 Ag.", "Learned potentials relaxed some other structures of this formula and put them higher, and DFT didn't calculate them, so one may still be lower. The nearest are in space groups I4_1/amd and P-3m1, and are estimated to lie about 35 and 140 meV per atom higher.", "No moments survive from a start with parallel spins.", "The band gap is indirect, from a point near k = (0.21, 0.21, 0) to the zone-boundary point k = (0, 0, 1.5). The least direct gap lies at a point near k = (0.04, 0.02, 1.48). Here k is in the reciprocal axes of the conventional cell."]}, "run_times": {"relaxation_and_ground_state": ["r²SCAN single point, 7 runs: from 6 s (4 atoms, 108 k-points) to 16 s (12 atoms, 200 k-points) on 4 vCPUs (AMD EPYC), summing to 74 s.", "r²SCAN relaxation, 3 runs (12 atoms): from 7 s (162 k-points, 2 steps) to 10 s (98 k-points, 5 steps) on 16 vCPUs (AMD EPYC), summing to 26 s.", "r²SCAN relaxation, 2 runs: 8 s (4 atoms, 196 k-points, 2 steps) and 13 s (12 atoms, 36 k-points, 4 steps) on 4 vCPUs (AMD EPYC).", "r²SCAN single point with band energies, 4 runs (4 atoms, 256 k-points): from 7 s (bands at 38 k-points) to 12 s (bands at 151 k-points) on 4 vCPUs (AMD EPYC), summing to 35 s.", "r²SCAN+SOC single point with band energies (4 atoms, 108 k-points, bands at 11 k-points): 8 s on 4 vCPUs (AMD EPYC).", "r²SCAN+SOC single point with band energies (4 atoms, 108 k-points, with a search for the band edges over many further k-points): 6 s on 16 vCPUs (AMD EPYC).", "Together these used 18 vCPU-minutes."]}}